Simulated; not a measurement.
{"material": "Pbam Y₄C₅(110) on C2/m TaSb₂(20-1)", "family": "joints between two conductors", "design": {"substrate": "TaSb2", "film": "Y4C5", "fit": 1}, "method": "One abrupt interface between two stoichiometric slabs in vacuum, at 0 K, with the film strained to the substrate. Indices are on the axes of each space group's standard setting. Each crystal was relaxed beforehand in r²SCAN+rVV10 in VASP. The learned potential PET-MAD ranked its faces and endings, and with D3 chose the arrangement, and but for magnetic metals and some other magnets set the film's thinning and inner displacements and each slab's far face, which DFT holds as they are. r²SCAN+rVV10 in our DFT code (PAW, 480 eV, dipole correction) relaxed up to 6 Å on each side of the interface, and the same atoms of each slab alone, for up to three pairs of endings. The values are those of the pair with the highest work of separation less the cost of its two cuts, which is the potential's less what the bare slabs gain in DFT.", "check_against_measurements": {"summary": "The works were compared with published values for 30 pairs. The 6 pairs of solid elements, whose values rest on estimated surface energies, were 0.27 J/m² off (root mean square), but the 24 of a metal on a carbide, nitride or boride, mostly measured as liquid drops and then raised by 28% (the median by which the solid metals' calculated surface energies exceed their liquids' measured surface tensions), were 1.3 J/m² too high on average, and their differences hardly beat predicting none (1.15 against 1.26 J/m²). The work functions of 41 faces, nearly all of elements, were 0.31 eV off, and 0.11 eV too low on average. Works between other compounds, and the distance, are unchecked. About a fifth of the library was added after this comparison: most of its magnets, ordered alloys and semimetals, every crystal of over 24 atoms, and those with Pr, Nd or a noble gas.", "properties": {"work of separation": {"bar": "missed, with an error in a change of 1.18 J/m², against a bar of 0.45 and 1.44 for predicting no change", "least_change_taken_as_resolved": "1.45 J/m²"}, "contact potential": {"bar": "missed, with an error in a change of 0.41 eV, against a bar of 0.30 and 0.82 for predicting no change", "least_change_taken_as_resolved": "0.45 eV"}}}, "warnings": ["Nothing tests how far the two crystals would react in time, or whether this interface could be grown. Other faces, endings or oxygen contents can give very different values."], "caution": "Some of these results are doubtful; see the notes after them.", "substrate": {"formula": "TaSb2", "space_group": "C2/m", "lattice_lengths_A": [10.245, 3.672, 8.328], "face": "(20-1)", "cells_in_the_ending": 1, "outer_planes_before_relaxing": "Sb, Sb at 0.3 Å, Ta at 1.0 Å, Ta at 2.1 Å", "on_the_relaxed_bare_face": "each element's outermost atom lies at a depth of 0.0 Å for Sb and 1.1 Å for Ta", "bare_work_function_eV": 4.87}, "film": {"formula": "Y4C5", "space_group": "Pbam", "lattice_lengths_A": [6.567, 11.939, 3.661], "face": "(110)", "cells_in_the_ending": 1, "outer_planes_before_relaxing": "C, C at 0.4 Å, Y₂ at 0.8 Å, YC at 1.3 Å", "on_the_relaxed_bare_face": "each element's outermost atom lies at a depth of 0.0 Å for C and 0.5 Å for Y", "note": "The lattice lengths are the unstrained crystal's, and the bare levels the strained film's.", "bare_work_function_eV": 3.56}, "fit": "2 cells of Y₄C₅(110) on 4 of TaSb₂(20-1), with [001] along [112], in 106.3 Å² and 144 atoms; the film is strained by +4.5% and +1.8% in the plane and −2.7% along its normal", "values": {"work_of_separation_J_per_m2": 1.67, "shortest_distance_across_A": 2.33, "contact_potential_eV": -1.32}, "standard_errors": {}, "definitions": {"work_of_separation_J_per_m2": "The energy to part the interface into two relaxed slabs, with the film still strained.", "shortest_distance_across_A": "The shortest distance between an atom of the substrate and one of the film.", "contact_potential_eV": "The film's work function less the substrate's, on the bare faces that join."}, "search": ["the learned potential PET-MAD, with D3's dispersion, relaxed 32 placings, and has a work of separation of 1.88 J/m² for this one", "TaSb₂ ends, before relaxing and in one cell of its face, in Sb, Sb at 0.3 Å, Ta at 1.0 Å, Ta at 2.1 Å", "Y₄C₅ ends, before relaxing and in one cell of its face, in C, C at 0.4 Å, Y₂ at 0.8 Å, YC at 1.3 Å"], "other_endings": [], "bonding": "shortest distance across 2.33 Å (C–Sb, the film's atom first); contacts within 1.17 times their covalent radii and 0.7 Å of both atoms' shortest: C–Sb 0.9 per nm² at 2.33 Å, C–Ta 1.9 per nm² at 2.53–2.69 Å, Y–Sb 12.2 per nm² at 3.00–3.67 Å, Y–Ta 1.9 per nm² at 3.40–3.44 Å", "structure": {"cell_A": [[1.836, 7.234, 0.0], [-14.687, 0.0, 0.0], [0.0, 0.0, 38.4]], "symbols": "Sb Sb Ta Ta Sb Sb Sb Sb Ta Ta Sb Sb Sb Sb Ta Ta Sb Sb Sb Sb Ta Ta Sb Sb Sb Sb Ta Ta Sb Sb Sb Sb Ta Ta Sb Sb Sb Sb Ta Ta Sb Sb Sb Sb Ta Ta Sb Sb Sb Sb Ta Ta Sb Sb Sb Sb Ta Ta Sb Sb Sb Sb Ta Ta Sb Sb Sb Sb Ta Ta Sb Sb C C Y Y C Y C Y C C Y C Y C Y Y C C C C Y Y C Y C Y C C Y C Y C Y Y C C C C Y Y C Y C Y C C Y C Y C Y Y C C C C Y Y C Y C Y C C Y C Y C Y Y C C", "substrate_atoms": 72, "positions_from_the_learned_potential_A": [[-11.02, 6.51, 6.81], [-11.02, 2.45, 7.06], [-9.19, 4.56, 7.93], [-11.02, 0.16, 8.99], [-9.19, 2.24, 9.53], [-11.02, 5.35, 9.96], [-9.18, 7.21, 11.9], [-9.18, 3.08, 12.22], [-11.02, 5.16, 12.86], [-9.18, 0.8, 14.01], [-11.02, 2.88, 14.65], [-9.18, 5.99, 14.97], [-9.18, 0.61, 16.97], [-11.01, 3.68, 17.34], [-9.19, 5.83, 17.94], [-11.0, 1.44, 19.24], [-9.11, 3.53, 19.78], [-11.16, 6.71, 19.96], [-7.35, 6.51, 6.81], [-7.35, 2.45, 7.06], [-5.51, 4.56, 7.93], [-7.35, 0.16, 8.99], [-5.51, 2.24, 9.53], [-7.35, 5.35, 9.96], [-5.51, 7.21, 11.9], [-5.51, 3.08, 12.22], [-7.34, 5.16, 12.86], [-5.51, 0.8, 14.01], [-7.34, 2.88, 14.65], [-5.51, 5.99, 14.97], [-5.54, 0.63, 16.88], [-7.33, 3.73, 17.3], [-5.48, 5.77, 17.88], [-7.34, 1.45, 18.99], [-5.45, 3.46, 19.94], [-7.28, 6.53, 20.0], [-3.68, 6.51, 6.81], [-3.68, 2.45, 7.06], [-1.84, 4.56, 7.93], [-3.68, 0.16, 8.99], [-1.84, 2.24, 9.53], [-3.67, 5.35, 9.96], [-1.84, 7.21, 11.9], [-1.84, 3.08, 12.22], [-3.67, 5.16, 12.86], [-1.84, 0.8, 14.01], [-3.67, 2.88, 14.65], [-1.84, 5.99, 14.97], [-1.84, 0.59, 16.85], [-3.64, 3.73, 17.3], [-1.85, 5.81, 17.89], [-3.67, 1.41, 18.86], [-1.81, 3.38, 19.88], [-3.72, 6.74, 19.95], [-0.01, 6.51, 6.81], [-0.0, 2.45, 7.06], [-12.86, 4.56, 7.93], [-0.0, 0.16, 8.99], [-12.86, 2.24, 9.53], [-0.0, 5.35, 9.96], [-12.85, 7.21, 11.9], [-12.85, 3.08, 12.22], [-0.0, 5.16, 12.86], [-12.85, 0.8, 14.01], [-0.0, 2.88, 14.65], [-12.85, 5.99, 14.97], [-12.83, 0.62, 16.94], [-0.03, 3.74, 17.29], [-12.88, 5.77, 17.87], [-0.05, 1.44, 18.85], [-12.89, 3.5, 19.79], [-0.05, 6.8, 20.02], [-12.68, 5.36, 31.55], [-11.46, 5.04, 31.59], [-4.78, 1.37, 31.16], [-9.04, 4.41, 31.02], [-6.61, 3.77, 30.69], [-0.29, 5.97, 30.64], [-4.54, 7.09, 30.09], [-11.36, 6.94, 29.94], [-3.01, 0.9, 29.61], [-8.95, 6.31, 29.52], [-6.53, 5.68, 29.01], [1.32, 5.55, 28.89], [-2.83, 6.64, 28.37], [-12.31, 5.26, 28.13], [-9.72, 4.58, 27.82], [-1.31, 0.45, 27.78], [-7.37, 3.98, 27.37], [-6.11, 3.65, 27.08], [-1.29, 6.23, 26.38], [-0.05, 5.91, 26.02], [-7.02, 5.83, 25.55], [-12.38, 5.31, 25.51], [-9.81, 4.66, 25.22], [-3.71, 6.88, 24.96], [-8.75, 4.37, 24.49], [-1.77, 0.55, 24.38], [-6.27, 1.77, 23.8], [-12.22, 7.19, 23.87], [-9.85, 6.59, 23.31], [-1.96, 6.44, 23.32], [-7.12, 3.95, 22.65], [-0.82, 6.04, 22.8], [-13.05, 5.44, 22.25], [-4.46, 1.32, 22.12], [-10.7, 4.76, 21.96], [-9.47, 4.36, 21.9], [-13.6, 1.74, 31.55], [-12.37, 1.42, 31.59], [-3.87, 4.98, 31.16], [-9.96, 0.79, 31.02], [-7.53, 0.16, 30.69], [-1.21, 2.35, 30.64], [-5.45, 3.47, 30.09], [-12.28, 3.32, 29.94], [-2.09, 4.51, 29.61], [-9.87, 2.69, 29.52], [-7.44, 2.06, 29.01], [0.4, 1.93, 28.89], [-3.75, 3.02, 28.37], [-13.23, 1.64, 28.13], [-10.64, 0.96, 27.82], [-0.4, 4.07, 27.78], [-8.29, 0.36, 27.37], [-7.03, 0.03, 27.08], [-2.21, 2.6, 26.39], [-0.97, 2.27, 26.03], [-7.94, 2.19, 25.55], [-13.33, 1.65, 25.51], [-10.71, 0.95, 25.23], [-4.63, 3.26, 24.99], [-9.67, 0.71, 24.44], [-0.83, 4.17, 24.42], [-5.33, 5.37, 23.83], [-13.18, 3.54, 23.95], [-10.82, 2.93, 23.52], [-2.89, 2.74, 23.42], [-8.04, 0.34, 22.65], [-1.76, 2.48, 22.79], [-14.02, 1.84, 22.19], [-3.43, 4.79, 22.2], [-11.55, 1.37, 21.66], [-10.28, 1.13, 21.73]], "relaxed_positions_A": [[-11.02, 6.51, 6.81], [-11.02, 2.45, 7.06], [-9.19, 4.56, 7.93], [-11.02, 0.16, 8.99], [-9.19, 2.24, 9.53], [-11.02, 5.35, 9.96], [-9.18, 7.21, 11.9], [-9.18, 3.08, 12.22], [-11.02, 5.16, 12.86], [-9.18, 0.8, 14.01], [-11.02, 2.88, 14.65], [-9.18, 5.99, 14.97], [-9.18, 0.6, 16.99], [-11.03, 3.69, 17.37], [-9.18, 5.8, 17.99], [-11.02, 1.43, 19.23], [-9.13, 3.51, 19.81], [-11.14, 6.68, 19.97], [-7.35, 6.51, 6.81], [-7.35, 2.45, 7.06], [-5.51, 4.56, 7.93], [-7.35, 0.16, 8.99], [-5.51, 2.24, 9.53], [-7.35, 5.35, 9.96], [-5.51, 7.21, 11.9], [-5.51, 3.08, 12.22], [-7.34, 5.16, 12.86], [-5.51, 0.8, 14.01], [-7.34, 2.88, 14.65], [-5.51, 5.99, 14.97], [-5.52, 0.63, 16.91], [-7.32, 3.73, 17.34], [-5.47, 5.78, 17.92], [-7.33, 1.43, 19.01], [-5.46, 3.42, 19.98], [-7.27, 6.53, 20.02], [-3.68, 6.51, 6.81], [-3.68, 2.45, 7.06], [-1.84, 4.56, 7.93], [-3.68, 0.16, 8.99], [-1.84, 2.24, 9.53], [-3.67, 5.35, 9.96], [-1.84, 7.21, 11.9], [-1.84, 3.08, 12.22], [-3.67, 5.16, 12.86], [-1.84, 0.8, 14.01], [-3.67, 2.88, 14.65], [-1.84, 5.99, 14.97], [-1.84, 0.6, 16.89], [-3.63, 3.74, 17.34], [-1.83, 5.82, 17.93], [-3.67, 1.42, 18.91], [-1.78, 3.35, 19.94], [-3.7, 6.74, 19.96], [-0.01, 6.51, 6.81], [-0.0, 2.45, 7.06], [-12.86, 4.56, 7.93], [-0.0, 0.16, 8.99], [-12.86, 2.24, 9.53], [-0.0, 5.35, 9.96], [-12.85, 7.21, 11.9], [-12.85, 3.08, 12.22], [0.0, 5.16, 12.86], [-12.85, 0.8, 14.01], [0.0, 2.88, 14.65], [-12.85, 5.99, 14.97], [-12.83, 0.61, 16.96], [-0.02, 3.74, 17.34], [-12.88, 5.79, 17.9], [-0.03, 1.43, 18.9], [-12.87, 3.49, 19.85], [-0.04, 6.82, 20.02], [-12.63, 5.35, 31.65], [-11.4, 5.03, 31.69], [-4.73, 1.36, 31.26], [-8.99, 4.4, 31.12], [-6.56, 3.76, 30.79], [-0.24, 5.96, 30.74], [-4.48, 7.08, 30.19], [-11.31, 6.93, 30.04], [-2.95, 0.89, 29.71], [-8.9, 6.3, 29.61], [-6.47, 5.67, 29.1], [1.37, 5.54, 28.99], [-2.78, 6.63, 28.47], [-12.26, 5.25, 28.23], [-9.67, 4.57, 27.92], [-1.26, 0.44, 27.87], [-7.32, 3.97, 27.47], [-6.06, 3.64, 27.18], [-1.29, 6.23, 26.45], [-0.06, 5.9, 26.07], [-7.01, 5.83, 25.6], [-12.38, 5.31, 25.58], [-9.86, 4.67, 25.29], [-3.69, 6.88, 25.03], [-8.76, 4.37, 24.62], [-1.76, 0.55, 24.45], [-6.27, 1.76, 23.9], [-12.22, 7.18, 23.93], [-9.89, 6.61, 23.41], [-1.95, 6.44, 23.34], [-7.14, 3.96, 22.7], [-0.83, 5.99, 22.83], [-13.06, 5.45, 22.29], [-4.52, 1.31, 22.2], [-10.71, 4.77, 22.0], [-9.48, 4.38, 21.95], [-13.55, 1.73, 31.65], [-12.32, 1.41, 31.69], [-3.82, 4.97, 31.26], [-9.91, 0.78, 31.12], [-7.48, 0.15, 30.79], [-1.15, 2.34, 30.74], [-5.4, 3.46, 30.19], [-12.22, 3.31, 30.04], [-2.04, 4.5, 29.71], [-9.82, 2.68, 29.61], [-7.39, 2.05, 29.1], [0.45, 1.92, 28.99], [-3.7, 3.01, 28.47], [-13.18, 1.63, 28.23], [-10.59, 0.95, 27.92], [-0.34, 4.06, 27.87], [-8.24, 0.35, 27.47], [-6.98, 0.02, 27.18], [-2.2, 2.6, 26.46], [-0.98, 2.27, 26.07], [-7.94, 2.19, 25.61], [-13.32, 1.66, 25.57], [-10.79, 0.98, 25.28], [-4.61, 3.26, 25.06], [-9.68, 0.72, 24.58], [-0.82, 4.16, 24.47], [-5.33, 5.37, 23.89], [-13.18, 3.54, 24.01], [-10.85, 2.94, 23.58], [-2.9, 2.74, 23.43], [-8.08, 0.36, 22.73], [-1.77, 2.45, 22.81], [-14.04, 1.85, 22.25], [-3.47, 4.8, 22.24], [-11.56, 1.36, 21.7], [-10.3, 1.09, 21.8]], "largest_force_eV_per_A": 0.041}, "notes_on_the_results": {"warnings": ["TaSb₂ has few states at its Fermi level, which its faces, strain or doping can therefore move, and it's calculated without spin–orbit coupling."]}, "run_times": ["structure search with the learned potential PET-MAD and D3 (144 atoms): 315 s on 16 vCPUs (AMD EPYC).", "r²SCAN+rVV10 relaxation of a slab in our DFT code, 3 runs (72 to 144 atoms): 84 to 540 s each on 16 vCPUs (Intel Xeon).", "r²SCAN+rVV10 single point of a slab in our DFT code (144 atoms): 367 s on 60 vCPUs (Intel Xeon).", "r²SCAN+rVV10 single point of a slab in our DFT code, 2 runs (72 atoms): 198 to 440 s each on 16 vCPUs (Intel Xeon)."]}